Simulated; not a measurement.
{"reaction": "AlH2(NMe2) → AlH3 + MeN=CH2", "what": "β-Hydride elimination from NMe2 in (dimethylamido)dihydridoaluminium, in the gas", "ligands": {"NMe2": "dimethylamido"}, "about": "Each species is calculated as one uncharged molecule in vacuum, in its lowest form found, whatever its form in a real solid, liquid or vapour. Molecules are chosen to fill series, and some have never been made.", "series": ["β-Hydride elimination from NMe2 in MH2(NMe2), in the gas", "β-Hydride elimination from X in AlH2X, in the gas", "β-Hydride elimination from NMe2 in Al(NMe2)Z2, in the gas"], "method": {"program": "The DFT code, in Gaussian basis sets, with all electrons and scalar relativity (X2C).", "structures": "Shapes, conformers and spins were searched with the learned potential OrbMol-v2. The lowest few of each spin were then relaxed in PBE0-D3(BJ), which also gave the harmonic vibrations. That used x2c-TZVPPall on C and H, and the energies' basis on other atoms.", "energies": "Single points on those structures, each with a search for lower electronic states, in x2c-TZVPPall (quadruple zeta from K on) with added diffuse functions, and with no counterpoise correction. Open shells are unrestricted, and so is a singlet where that lowers it. Each species has the spin that is lowest in ωB97M-V, which is the main method. ωB97M(2) is a double hybrid.", "CCSD(T)": "On restricted Hartree–Fock orbitals, in x2c-TZVPPall, plus MP2's change on going to x2c-QZVPPall with added diffuse functions. Hf to Hg instead have cc-pwCVTZ-PP and cc-pwCVQZ-PP, with core potentials. The valence is correlated, with any shells just under it, and the rest is frozen. It isn't extrapolated to a complete basis.", "thermal_terms": "An ideal gas at 1 bar, of rigid rotors with PBE0-D3(BJ)'s unscaled harmonic vibrations. The entropy of modes under about 100 cm⁻¹ is damped by Grimme's formula. Only one conformer counts, so entropies and free energies of floppy molecules are rough. All the methods share these terms, and the spin–orbit shift.", "charges_and_bond_orders": "Intrinsic charges and spin populations come from the DFT code's own form of intrinsic atomic orbitals, and bond orders are Wiberg–Mayer indices in similar orbitals.", "spin_orbit_coupling": "Only degenerate radicals' first-order lowering is counted, from their PBE0 orbitals, or for a free atom from the DFT code's built-in PBE atom."}, "check_against_measurements": "This kind of step is unchecked, as the check had no such case. On 16 measured enthalpies of reductive elimination (of H2, CH4, SiH4 or a halogen, mostly from groups 13 and 14), ωB97M-V is off by a mean of 11 kJ/mol (3.7%), and passes the marks that were set beforehand.", "check_of_the_search": "Of 139 random reactions that were searched again, with 2.5 times the effort and other random starts, 0 of 263 species and 2 of 32 saddles came out over 4 kJ/mol lower. The largest fall in a barrier was 41 kJ/mol (13%). The reaction enthalpies moved by a mean of 0.1 kJ/mol (0.04%). That leaves out 1 whose repeat hadn't ended.", "products_less_reactants": {"enthalpy_at_298_K_kJ_per_mol": {"ωB97M-V": 191.4, "PBE0-D3(BJ)": 200.8, "r²SCAN-D4": 198.3, "ωB97M(2)": 191.6, "CCSD(T)": 188.9}, "agreement": "The 5 values agree on its sign. They span 12 kJ/mol, or 6% of ωB97M-V's.", "its_parts_kJ_per_mol": {"ωB97M-V electronic energy": 211.6, "spin–orbit shift": 0.0, "PBE0-D3(BJ) zero-point energy": -24.2, "heating to 298 K": 4.0}, "PBE0-D3(BJ)_entropy_at_298_K_J_per_mol_K": 155, "ωB97M-V_Gibbs_energy_at_1_bar_kJ_per_mol": {"298 K": 145, "500 K": 114, "700 K": 84}, "D3(BJ)_dispersion's_part_of_PBE0's_value_kJ_per_mol": 7.5}, "barrier": {"path": "One step, in the reactant's spin, in which a hydrogen moves from the ligand's β carbon to the centre, through a four-membered ring. No other mechanism was searched, and one may be faster.", "search": "It's the lowest found in 16 tries with the learned potential OrbMol-v2, refined in PBE0-D3(BJ). It was followed downhill to both sides in PBE0-D3(BJ) too.", "check_against_measurements": "This reaction counts as unchecked, as the check had too few cases like it. A check on 9 measured activation energies (of β-hydride elimination from alkyls of B, Al and Ga, and of the decay of SiH4, Si2H6 and GeH4) missed its marks, as only 5 gave a saddle in PBE0. With ωB97M-V added for such saddles, 9 of the same cases give one, and ωB97M-V is off by a mean of 10 kJ/mol (6.3%), and most on Si2H6, whose saddle lies under its products. Its changes between like molecules are 83% off, and too few are clear for a verdict.", "notes": ["In enthalpy the saddle lies below the separate products, so parting those takes more than this barrier."], "from_the_separate_reactants_to_the_saddle_without_tunnelling": {"enthalpy_at_298_K_kJ_per_mol": {"ωB97M-V": 160.7, "PBE0-D3(BJ)": 154.6, "r²SCAN-D4": 143.7, "ωB97M(2)": 164.9, "CCSD(T)": 163.3}, "agreement": "The 5 values agree on its sign. They span 21 kJ/mol, or 13% of ωB97M-V's.", "its_parts_kJ_per_mol": {"ωB97M-V electronic energy": 176.3, "spin–orbit shift": 0.0, "PBE0-D3(BJ) zero-point energy": -14.8, "heating to 298 K": -0.8}, "PBE0-D3(BJ)_entropy_at_298_K_J_per_mol_K": 7, "ωB97M-V_Gibbs_energy_at_1_bar_kJ_per_mol": {"298 K": 159, "500 K": 158, "700 K": 157}, "D3(BJ)_dispersion's_part_of_PBE0's_value_kJ_per_mol": -0.7}, "saddle_in_PBE0-D3(BJ)": {"imaginary_wavenumber_cm⁻¹": 490, "breaking": [{"bond": "C–H", "length_Å": 1.873, "order": 0.21}, {"bond": "Al–N", "length_Å": 2.001, "order": 0.45}], "forming": [{"bond": "Al–H", "length_Å": 1.691, "order": 0.58}], "moving_hydrogen's_intrinsic_charge_e": -0.2, "centre's_intrinsic_charge_e": 0.66, "atoms_Å": "Al 0.000 0.000 0.000; H 0.533 0.332 -1.453; H -1.031 -1.125 0.420; C 1.053 0.745 1.865; N 1.684 -0.088 1.077; C 2.881 0.433 0.429; H -0.312 1.458 0.799; H 1.445 1.730 2.122; H 0.267 0.357 2.508; H 3.236 -0.288 -0.305; H 2.696 1.382 -0.087; H 3.667 0.588 1.172"}}, "rates": {"method": "Transition-state theory for this one path, with no tunnelling or recrossing. It's capped where the step or its reverse would outrun the collisions of hard spheres 5 Å across. It's the forward rate alone, in the high-pressure limit, so a small molecule at a reactor's pressure can be far slower, and a surface far faster. The rates aren't checked against measurements, and an error of 10 kJ/mol changes one 8-fold at 300 °C. The methods share their entropies, whose error can be tenfold too, and isn't in the spread.", "200 °C": {"log10_of_the_rate_per_s": {"ωB97M-V": -4.4, "PBE0-D3(BJ)": -4.1, "r²SCAN-D4": -3.9, "ωB97M(2)": -4.9, "CCSD(T)": -4.7}, "spread_across_methods_in_powers_of_ten": 1.1, "in_ωB97M-V": {"set_by": "the saddle", "ΔH_kJ_per_mol": 160, "log10_of_the_prefactor_of_exp(−ΔH/RT)_per_s": 13.3}}, "300 °C": {"log10_of_the_rate_per_s": {"ωB97M-V": -1.3, "PBE0-D3(BJ)": -0.7, "r²SCAN-D4": -0.1, "ωB97M(2)": -1.7, "CCSD(T)": -1.5}, "spread_across_methods_in_powers_of_ten": 1.6, "in_ωB97M-V": {"set_by": "the saddle", "ΔH_kJ_per_mol": 160, "log10_of_the_prefactor_of_exp(−ΔH/RT)_per_s": 13.3}}, "400 °C": {"log10_of_the_rate_per_s": {"ωB97M-V": 0.9, "PBE0-D3(BJ)": 1.4, "r²SCAN-D4": 2.2, "ωB97M(2)": 0.6, "CCSD(T)": 0.7}, "spread_across_methods_in_powers_of_ten": 1.6, "in_ωB97M-V": {"set_by": "the saddle", "ΔH_kJ_per_mol": 160, "log10_of_the_prefactor_of_exp(−ΔH/RT)_per_s": 13.4}}}, "species": [{"species": "AlH2(NMe2)", "name": "(dimethylamido)dihydridoaluminium", "formula": "C2H8AlN", "spin": "singlet", "starts_relaxed": {"by the learned potential": 24, "by DFT, until clearly higher": 1}, "in_PBE0-D3(BJ)": {"bonds_to_the_centre": [{"ligand": "H", "count": 2, "distances_Å": {"Al–H": 1.583}, "bond_order": 0.92, "relaxed_force_constant_N_per_m": 213, "ligand's_intrinsic_charge_e": -0.23}, {"ligand": "NMe2", "count": 1, "distances_Å": {"Al–N": 1.771}, "bond_order": 0.98, "relaxed_force_constant_N_per_m": 389, "ligand's_intrinsic_charge_e": -0.35}], "angles_degrees": {"H–Al–H": [125], "H–Al–N": [117]}, "centre's_charge_e": {"intrinsic": 0.81, "Bader": 2.27}, "dipole_moment_D": 0.97, "highest_filled_level_eV": -6.48, "orbital_gap_eV": 5.61, "zero_point_energy_kJ_per_mol": 251.5, "entropy_at_298_K_J_per_mol_K": 313, "strongest_harmonic_infrared_bands_[cm⁻¹,km/mol]": [[585, 179], [768, 242], [1929, 343], [2984, 185], [3018, 92]], "atoms_Å": "Al 0.000 0.000 0.000; H 0.447 -0.211 -1.503; H -1.494 -0.013 0.521; C 1.029 0.481 2.603; N 1.277 0.273 1.197; C 2.683 0.313 0.876; H -0.041 0.446 2.816; H 1.408 1.455 2.938; H 1.520 -0.287 3.216; H 2.841 0.153 -0.192; H 3.129 1.281 1.142; H 3.242 -0.462 1.419"}}, {"species": "AlH3", "name": "aluminium trihydride", "formula": "H3Al", "spin": "singlet", "starts_relaxed": {"by the learned potential": 16, "by DFT, until clearly higher": 3}, "in_PBE0-D3(BJ)": {"bonds_to_the_centre": [{"ligand": "H", "count": 3, "distances_Å": {"Al–H": 1.584}, "bond_order": 0.93, "relaxed_force_constant_N_per_m": 212, "ligand's_intrinsic_charge_e": -0.23}], "angles_degrees": {"H–Al–H": [120]}, "centre's_charge_e": {"intrinsic": 0.7, "Bader": 2.22}, "dipole_moment_D": 0.0, "highest_filled_level_eV": -8.57, "orbital_gap_eV": 6.8, "zero_point_energy_kJ_per_mol": 48.1, "entropy_at_298_K_J_per_mol_K": 208, "strongest_harmonic_infrared_bands_[cm⁻¹,km/mol]": [[702, 324], [785, 414], [1927, 516]], "atoms_Å": "Al 0.000 0.000 0.000; H 0.311 0.949 -1.230; H 1.128 -0.303 1.071; H -1.438 -0.645 0.160"}}, {"species": "MeN=CH2", "name": "N-methylmethanimine", "formula": "C2H5N", "smiles": "C=NC", "spin": "singlet"}], "run_times": ["search over shapes, conformers and spins, with the learned potential OrbMol-v2, 3 runs (4 to 12 atoms): 11 to 51 s each on 4 vCPUs (AMD EPYC, Intel Xeon).", "PBE0-D3(BJ) relaxations and vibrations, in the DFT code, 3 runs (4 to 12 atoms): 22 to 71 s each on 4 vCPUs (AMD EPYC).", "single points in four functionals, with PBE0's charges and bond orders, in the DFT code, 4 runs (4 to 12 atoms): 12 to 73 s each on 4 vCPUs (AMD EPYC).", "CCSD(T) in a triple-zeta basis, and MP2 in a quadruple-zeta one, in the DFT code, 3 runs (8 to 12 atoms): 6 to 39 s each on 8 vCPUs (AMD EPYC).", "CCSD(T) in a triple-zeta basis, and MP2 in a quadruple-zeta one, in the DFT code (4 atoms): 5 s on 4 vCPUs (AMD EPYC).", "search for the saddle point, with the learned potential OrbMol-v2 (12 atoms): 77 s on 4 vCPUs (Intel Xeon).", "PBE0-D3(BJ) saddle search and vibrations, in the DFT code (12 atoms): 231 s on 4 vCPUs (AMD EPYC)."]}